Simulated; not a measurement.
{"formula": "Tl2BaPaF8", "space_group": "I-4m2", "property": "effective masses", "method": {"name": "r²SCAN without spin–orbit coupling or phonons, as the bare bands' conductivity masses, averaged over each edge's carriers at 300 K", "program": "The DFT code and BoltzTraP2 26.3.1"}, "notes": ["A carrier's mass is the harmonic mean over directions.", "The distance to the next band is the least at one k-point, among the states within 0.1 eV of the edge.", "A density-of-states mass is that of one band with both spins which would hold as many carriers.", "The moments are held in their order, which a real crystal may have lost at 300 K. Another order, even of nearly the same energy, can halve or double a heavy mass.", "Values are capped at 50 mₑ. A heavier mass is only rough, and the interpolation's noise can make it far too light.", "In reality an actinide's 5f bands are much changed by spin–orbit coupling and by correlation, which are left out, so the figures for any edge that is made of them are only a rough guide.", "Coordinates of k are in the reciprocal axes of the conventional cell.", "The remaining notes are on the crystal's structure and ground state.", "Few compounds of Pa have been made, so a missing competing phase is likelier than usual.", "A partly filled 5f shell has several states in r²SCAN, and a calculation can end in one that is up to 0.1 eV per atom above the lowest, with another gap and another ranking of the magnetic orders.", "r²SCAN puts the filled 5f levels of protactinium too high and the empty ones too low, so the real gap may be much wider than r²SCAN's, as it was by 1.5 to 2 eV in our tests of three dioxides.", "With spin–orbit coupling a gap in r²SCAN is usually too narrow, so it needn't be nearer the real one than the gap without.", "r²SCAN can choose the wrong magnetic order, or give one to a crystal that really has none."], "caution": "Some of these results are doubtful; see the notes after them.", "values": {"electron_mass_mₑ": 48, "electron_masses_by_direction_mₑ": {"in the ab plane": "over 50", "along c": 27}, "electron_density_of_states_mass_mₑ": 13, "effective_density_of_conduction_states_at_300_K_per_cm3": 1.2e+21, "conduction_bottom_at": "Γ", "distance_to_the_next_conduction_band_of_its_spin_eV": 0.0, "distance_to_the_conduction_bottom_of_the_other_spin_eV": 0.47, "hole_mass_mₑ": "over 50", "hole_masses_by_direction_mₑ": {"in the ab plane": "over 50", "along c": "over 50"}, "hole_density_of_states_mass_mₑ": 29, "effective_density_of_valence_states_at_300_K_per_cm3": 3.8e+21, "valence_top_at": "zone-boundary point k = (0.5, 0, 0.5)", "distance_to_the_next_valence_band_of_its_spin_eV": "over 3", "distance_to_the_valence_top_of_the_other_spin_eV": "over 3"}, "structure": {"cell": {"a": 6.231, "c": 11.817}, "sites": [["Tl", "2a", 0, 0, 0], ["Tl", "2c", 0, 0.5, 0.25], ["Ba", "2b", 0, 0, 0.5], ["Pa", "2d", 0, 0.5, 0.75], ["F", "16j", 0.2077, 0.2774, 0.6362]], "relaxed_in": "r²SCAN", "starting_structure": "a calculated one from the Alexandria database"}, "ground_state": {"method": "r²SCAN", "program": "dft", "energy_above_hull_meV_per_atom": 42, "magnetic_order": "ferromagnetic", "kind_of_order_is_decided_in_this_method": false}, "notes_on_the_results": {"notes": ["Spin–orbit coupling, which is left out, takes much of r²SCAN's gap, so the real masses may be far from these, and even several times lighter.", "Electrons, whose edge lies at Γ: 79 mₑ in the ab plane and 27.1 along c, with a harmonic mean of 48.3. Their density-of-states mass, that of one band with both spins which would hold as many carriers as all their valleys do, is 12.9 mₑ. At the edge's own wavevector, the next band of its spin lies 0.08 eV higher. Among the states within 0.1 eV of the edge, that vertical distance falls to zero. The other spin's edge lies about 0.47 eV higher.", "The valence band comes within 0.02 eV of its top at Γ too.", "Holes, whose edge lies at the zone-boundary point k = (0.5, 0, 0.5): 2100 mₑ in the ab plane and 1600 along c, with a harmonic mean of 1900. Their band comes within 0.02 eV of that edge at Γ, where the gap counts as direct. Their density-of-states mass, that of one band with both spins which would hold as many carriers as all their valleys do, is 28.6 mₑ. At the edge's own wavevector, the next band of its spin lies 3.78 eV lower. Among the states within 0.1 eV of the edge, that vertical distance falls to about 3.58 eV. The other spin's edge lies about 3.58 eV lower.", "HSE06 puts the conduction bottom near k = (0.5, 0, 0), so the electrons' masses may differ from these.", "HSE06 puts the valence top near k = (0.5, 0, 0), so the holes' masses may differ from these.", "The gap of these bands, 0.86 eV, is well under HSE06's, 2.83, so their edges may be other states than the real ones, or have other shapes.", "The remaining notes are on the crystal's structure and ground state.", "The ground state's moments on protactinium are the spins alone, without the orbital moments that spin–orbit coupling brings. The real moments on protactinium, and their order, may be quite different, or they may vanish.", "The magnetic order is undecided, since the lowest states are too close to rank with confidence."], "on_the_method": {"known_error": "We have no test on magnets or on bands as narrow as its electrons' and holes', whose masses depend strongly on the functional, and whose real carriers often hop as small polarons."}}, "run_times": {"this_property": ["r²SCAN single point with band energies, 4 runs (12 atoms, 6×6×6 k-mesh, spin-polarised): from 20 s (bands at 30 k-points) to 46 s (bands at 320 k-points) on 16 vCPUs, summing to 2.1 min.", "r²SCAN single point with band energies (12 atoms, 6×6×6 k-mesh, bands at 1 k-point, spin-polarised): 43 s on 4 vCPUs (Intel Xeon).", "BoltzTraP2, band interpolation and Boltzmann transport (12 atoms, 6 bands, 38 irreducible k-points): 6 s on 4 vCPUs (AMD EPYC).", "Together these used 36 vCPU-minutes."]}}